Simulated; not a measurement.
{"fragment": "SiBrCH3", "formula": "SiCH3Br", "face": "hexagonal MoSi₂(10-11)", "about": "Part of a network of reactions for the thermal atomic layer deposition of MoSi2 on itself. The slab was cut from the crystal at rev-vdW-DF2's lattice (a = 4.612, c = 6.600 Å), and is 6.8 Å thick, with its lowest 45% of atoms held and Si outermost. In rev-vdW-DF2 it had the lowest surface energy, by only 0.7%, of 24 endings of 6 low-index faces that aren't polar, each in its smallest cell, at chemical potentials midway between those of the film's equilibria with its two neighbouring solids. In rev-vdW-DF2's tests of this slab with Cl, CO and an adatom, a finer k-mesh than the energies' moved an energy of adsorption by up to 0.02 eV (1.5%), a wider cell (where the site was the same) by 0.02 eV (1.3%), and more held layers by 0.03 eV (2.0%), where the percentages are of those energies' mean size. The solid MoSi2 of a cycle's reactions is the usual form, against which this one's static energy is +0.028 eV an atom in rev-vdW-DF2. The film is taken to be this form of the crystal, though it may grow in another, or be amorphous.", "method": "Plane-wave PAW DFT. rev-vdW-DF2 made the structures and vibrations, from starts that learned potentials proposed, and r²SCAN+rVV10, optB88-vdW and RPBE are single points on those structures. optB88-vdW is close kin to rev-vdW-DF2, so their agreement shows little, and RPBE has no dispersion, so it binds large fragments too weakly. A star marks what is adsorbed. Each fragment is alone in its cell on a clean face, where a film that grows is crowded and rough. Energies are electronic, with no zero-point energy unless they say so. The slab is Mo18Si42, with its lowest 27 atoms held, in a cell of 1.07 nm² by 22.5 Å, with a dipole correction. Its k-mesh is 2×2 shifted for structures and 3×3 for energies, which are extrapolated from a Gaussian smearing of 0.2 eV. Each energy had a search for lower electronic states. rev-vdW-DF2's also tested for a magnet, and the other methods have spin only where it found one. Free molecules and solids were relaxed in rev-vdW-DF2 too, in cells and meshes of their own, and each method has one cutoff for them and the slab. Atoms count as bonded within 1.22 times the sum of their covalent radii plus 0.1 Å, and hollows of different stacking aren't told apart. Wavenumbers are with the slab held still, so by the reduced mass the stretch of a bond to one of its atoms is too low, by up to about half where that atom is much the lighter.", "search": "The learned potential PET-MAD relaxed 112 starts, which were made by docking it at random sites. It then tried 64 changes to the lowest. Another learned potential relaxed 144 more starts. DFT relaxed 5 of the proposed structures.", "known_errors": ["Against 9 binding energies of H, O and small molecules on Ru, Rh and Ir, derived from measurements, the mean absolute error was 0.33 eV (29% of the mean size) in rev-vdW-DF2, 0.49 (43%) in r²SCAN+rVV10, 0.33 (29%) in optB88-vdW and 0.29 (25%) in RPBE. In rev-vdW-DF2, all of them were too strong. RPBE's error is mostly that of NH₃ and two alkanes, which it binds too weakly or not at all. In rev-vdW-DF2, 7 differences between them of over 0.2 eV (0.61 on average) were 25% off, and 100% had the right sign. So rev-vdW-DF2 missed our pass mark (0.2 eV and 25%, with differences under 50% off and 85% right in sign). Trends between faces are barely tested. No measured case had a halogen, a precursor or a large ligand, or was on Mo or a compound.", "A random 75 early fragments were searched again, about three times as hard and from another seed. In rev-vdW-DF2 that found a state over 0.1 eV lower (3% of a mean formation energy) in 6 of them, by at most 0.8 eV. The larger ones among them had had about 50 to 65 starts on PET-MAD, where later ones have 112."], "first_starts_that_became_something_else_on_PET-MAD": {"SiCH3* + Br*": 17}, "formation_energy_eV": {"reaction": "CH4(g) + SiH4(g) + HBr(g) → SiBrCH3* + 3 H2(g)", "rev-vdW-DF2": -1.65, "r²SCAN+rVV10": -1.69, "optB88-vdW": -1.63, "RPBE": -0.7, "range": "0.99 eV, 70% of their mean size (0.06 eV without RPBE)", "signs": "agree"}, "in_rev-vdW-DF2": {"bonded": "Si to 1 Mo and 1 Si", "bonds_to_the_slab_Å": {"Si5–Si(s)": [2.42], "Si5–Mo(s)": [2.51]}, "own_bonds_Å": {"C1–H2": 1.1, "C1–H3": 1.1, "C1–H4": 1.1, "C1–Si5": 1.88, "Si5–Br6": 2.3}, "bader_charge_e": -0.03, "bader_charges_e": {"C1": -0.71, "H2": 0.03, "H3": 0.03, "H4": 0.02, "Si5": 1.25, "Br6": -0.65}, "work_function_eV": {"clean": 5.07, "with_it": 4.9}, "d_band_centre_of_the_bonded_atoms_when_clean_eV": -0.1, "largest_move_of_a_slab_atom_Å": 0.48, "wavenumbers_cm-1": "26 49 89 109 160 184 227 240 364 678 741 774 1223 1385 1391 2937 3014 3032", "poses_and_their_eV_above_it_on_the_structures_mesh": [["Si to 1 Mo and 1 Si", 0.0], ["Si to 1 Mo and 1 Si", 0.07], ["Si to 1 Mo and 2 Si", 0.35], ["Si to 2 Si", 0.38]], "structure_Å": "C1 0.00 0.00 2.68; H2 -0.54 -0.56 3.45; H3 0.93 0.39 3.11; H4 -0.62 0.85 2.35; Si5 0.41 -1.11 1.22; Br6 1.33 -2.93 2.28; Mo(s) 0.94 -0.54 -1.17; Si(s) -1.55 -2.03 0.13"}, "doubts": ["Some of these results are doubtful; see the notes after them."], "notes_on_the_results": {"doubts": ["In DFT 1 of its 5 starts didn't stay whole, and the lowest of those became SiCH3* + Br*, so this minimum may be a high and short-lived one, whose energy is no guide to how strongly the face binds it."]}, "run_times": ["a search for a fragment's poses with the learned potential PET-MAD (66 atoms): 280 s on 16 vCPUs (Intel Xeon).", "relaxations with a learned potential, and not DFT (66 atoms): 21 s on one shared H100.", "rev-vdW-DF2 relaxation of a slab, 6 runs (60 to 66 atoms): 35 to 191 s each on 16 vCPUs (AMD EPYC, Intel Xeon).", "rev-vdW-DF2 single point on a slab, with a search for lower electronic states, 3 runs (60 to 66 atoms): 17 to 260 s each on 16 vCPUs (AMD EPYC, Intel Xeon).", "r²SCAN+rVV10 single point on a slab, with a search for lower electronic states, 2 runs (60 to 66 atoms): 61 to 115 s each on 16 vCPUs (AMD EPYC, Intel Xeon).", "optB88-vdW single point on a slab, with a search for lower electronic states, 2 runs (60 to 66 atoms): 57 to 101 s each on 16 vCPUs (Intel Xeon).", "RPBE single point on a slab, with a search for lower electronic states, 2 runs (60 to 66 atoms): 17 to 34 s each on 16 vCPUs (AMD EPYC, Intel Xeon).", "rev-vdW-DF2 force constants of an adsorbate by finite differences in the DFT code (66 atoms): 1,545 s on 16 vCPUs (Intel Xeon)."]}